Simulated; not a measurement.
{"formula": "PrPtF7", "space_group": "P2_1/c", "property": "Bader charges", "method": {"name": "r²SCAN, with Bader's analysis of the density", "program": "our DFT code", "known_error": "In our tests on ten compounds of lanthanides with 4f in the core, our DFT code's charge on the lanthanide was 0.03 to 0.08 e higher than VASP's, and no other element's differed by more."}, "notes": ["Sites are numbered by element in the order of the structure's list, and are given only where an element's atoms differ by 0.05 e or more.", "A Bader charge is not an oxidation state: in a salt it's usually smaller, and in an alloy it also counts how the atoms share the space.", "Our own script averages the atoms' charges, and gives any maximum of the density on a bond between two like atoms of a non-metal or metalloid to those atoms.", "The values leave out spin–orbit coupling.", "The remaining notes are on the crystal's structure and ground state.", "Pr is calculated as trivalent, with its 4f electrons held in the core, so their moment and levels are left out. Its PAW file is pslibrary's, regenerated with an added f projector that was set by agreement with VASP.", "Pr's filled 4f level can really lie above the anions' bands, and narrow the gap greatly.", "The gap in r²SCAN is usually too narrow, unless a real 4f level lies inside it.", "With spin–orbit coupling a gap in r²SCAN is usually too narrow, so it needn't be nearer the real one than the gap without.", "The ground state's values with spin–orbit coupling are our DFT code's without it, plus the changes that VASP finds in r²SCAN, since our DFT code can't add it with our PAW files that hold 4f electrons in the core."], "caution": "The crystal's structure or ground state is in some doubt; see the notes after the results.", "structure": {"cell": {"a": 9.177, "b": 5.573, "c": 12.301, "beta": 118.47}, "sites": [["Pr", "4e", 0.1889, 0.2386, 0.2635], ["Pt", "4e", 0.2731, 0.7442, 0.0418], ["F", "4e", 0.033, 0.7422, 0.9511], ["F", "4e", 0.0383, 0.6097, 0.7294], ["F", "4e", 0.261, 0.5628, 0.1716], ["F", "4e", 0.2723, 0.036, 0.1271], ["F", "4e", 0.2801, 0.0523, 0.4616], ["F", "4e", 0.2898, 0.5704, 0.4148], ["F", "4e", 0.4871, 0.2358, 0.3638]], "relaxed_in": "r²SCAN", "starting_structure": "a calculated one from the Materials Project"}, "values": {"mean_charges_e": {"Pr": 2.48, "Pt": 2.1, "F": -0.65}, "charges_of_unlike_sites_e": {"F1": -0.62, "F2": -0.79, "F3": -0.64, "F4": -0.63, "F5": -0.63, "F6": -0.63, "F7": -0.64}, "mean_basin_volumes_Å3": {"Pr": 16.5, "Pt": 12.2, "F": 14.9}}, "ground_state": {"method": "r²SCAN", "program": "our DFT code", "energy_above_hull_meV_per_atom": 0, "magnetic_order_without_4f_moments": "none"}, "notes_on_the_results": {"notes": ["The basins leave out 4% of the cell, where the density is under 0.001 electrons per bohr³.", "The remaining notes are on the crystal's structure and ground state.", "The ground state's band edges weren't searched for again with spin–orbit coupling, so its gap with that may be too wide."]}, "run_times": {"this_property": ["Our DFT code, r²SCAN single point with Bader charges (36 atoms, 72 k-points): 29 s on 16 vCPUs (AMD EPYC)."]}}